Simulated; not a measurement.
{"formula": "Nb3SeI4Cl3", "space_group": "P3m1", "property": "relaxed structure and formation energy", "method": {"name": "r²SCAN+rVV10", "program": "dft", "known_error": "On layered crystals in our tests, it missed measured formation enthalpies by 0.08 eV per atom and volumes by 1.9% on average. Its competing phases and elements may have used any of our builds. Put on one zero, their energies agreed within 0.13 meV per atom in nine of ten, but about one magnetic run in fifty ended in another state."}, "notes": ["A learned potential took the relaxation's first steps, and DFT finished it. No distortion of lower symmetry was looked for, except any that an order of spins or orbitals brings, so the crystal may be unstable against one.", "The values with spin–orbit coupling rest on a further run, with no atom moved. All the others leave it out.", "The hull is built from a list of measured and predicted phases of these elements, in the same method. Most of those were relaxed by a learned potential and then loosely by DFT, which in a few left the potential's cell as it was.", "In our tests the cohesive energies of 22 transition metals missed by 0.4 eV per atom on average, and a compound carries its elements' errors in proportion.", "A label such as I1 counts that element's sites, in the structure's order.", "The formation energy is relative to bcc Nb, trigonal Se, solid I₂ and Cl₂ molecules.", "Our list of phases has no other structure of this formula, so none was compared."], "caution": "Some of these results are doubtful; see the notes after them.", "structure": {"cell": {"a": 7.409, "c": 6.517}, "sites": [["Nb", "3d", 0.1297, 0.8703, 0], ["Se", "1a", 0, 0, 0.2913], ["I", "1b", "1/3", "2/3", 0.763], ["I", "3d", 0.5032, 0.4968, 0.2393], ["Cl", "3d", 0.8421, 0.1579, 0.7618]], "relaxed_in": "r²SCAN+rVV10", "before_relaxation": {"source": "a calculated one from the Open Quantum Materials Database", "space_group": "P3m1", "cell": {"a": 7.461, "c": 6.966}, "sites": [["Nb", "3d", 0.1302, 0.8698, 0], ["Se", "1a", 0, 0, 0.2738], ["I", "1b", "1/3", "2/3", 0.7772], ["I", "3d", 0.5025, 0.4975, 0.2244], ["Cl", "3d", 0.8432, 0.1568, 0.775]]}}, "values": {"formation_energy_eV_per_atom": -1.118, "energy_above_hull_meV_per_atom": 0, "cohesive_energy_eV_per_atom": 4.1, "band_gap_eV": 0.96, "gap_is_direct": false, "least_direct_gap_eV": 0.97, "density_g_per_cm3": 5.21, "volume_Å3_per_atom": 28.17, "magnetic_order": "none", "formation_energy_with_spin_orbit_eV_per_atom": -1.11, "band_gap_with_spin_orbit_eV": 0.93, "least_direct_gap_with_spin_orbit_eV": 0.95, "dimensions_of_bonding": 2, "is_polar": true, "nearest_neighbours_Å": {"Nb–Cl": 2.43, "Nb–Se": 2.52, "Nb–I": 2.88}, "neighbours": {"Nb": "2 Cl at 2.43 Å, 1 Se at 2.52 Å, 2 Nb at 2.88 Å and 3 I (2 at 2.88 and 1 at 3.04 Å) [NbCl₂SeI₃ octahedron, angles 80 to 108°]", "Se": "3 Nb at 2.52 Å", "I1": "3 Nb at 3.04 Å", "I2": "2 Nb at 2.88 Å (103° apart)", "Cl": "2 Nb at 2.43 Å (73° apart)"}, "lowest_mixture_of_other_formulas": [{"formula": "Nb3SeI7", "space_group": "P3m1", "share_of_atoms": 0.571, "formation_energy_eV_per_atom": -0.741, "structure_is_by_analogy": true}, {"formula": "Nb3SeCl7", "space_group": "P-3m1", "share_of_atoms": 0.429, "formation_energy_eV_per_atom": -1.62, "structure_is_by_analogy": true}], "energy_above_that_mixture_meV_per_atom": -1}, "notes_on_the_results": {"notes": ["Through its 1 Se, 3 I and 2 Cl, Nb shares edges with 4 Nb.", "The strongest bonds, judged by their lengths, form layers, and the shortest contact between those is Se–Cl at 3.68 Å.", "No lower state came from starting with parallel or opposed spins.", "The band gap is indirect, from a point near k = (0.3, 0, 0.14) to M. At their nearest, the two edges' k-points lie 0.24 Å⁻¹ apart. The least direct gap lies at M. Here k is in the reciprocal axes of the conventional cell.", "At its size, the gap in r²SCAN+rVV10 is typically 20 to 40% too narrow, by our tests, and can be under half the real one."]}, "run_times": {"relaxation_and_ground_state": ["The learned potential PET-MAD, first guess at the structure, which DFT may not use (11 atoms): 16 s on 4 vCPUs (AMD EPYC).", "r²SCAN+rVV10 single point, 5 runs (11 atoms): from 9 s (48 k-points, light settings) to 21 s (48 k-points, spin-polarised, light settings) on 4 vCPUs, summing to 81 s.", "r²SCAN+rVV10 relaxation, 2 runs (11 atoms): 9 s (150 k-points, 2 steps) and 15 s (80 k-points, 9 steps) on 16 vCPUs (AMD EPYC).", "r²SCAN+rVV10 single point with band energies, 2 runs (11 atoms, 5×5×5 k-mesh): 12 s (bands at 51 k-points) and 13 s (bands at 76 k-points) on 16 vCPUs.", "r²SCAN+rVV10+SOC single point with band energies (11 atoms, 48 k-points, bands at 10 k-points): 11 s on 16 vCPUs (AMD EPYC).", "Together these used 22 vCPU-minutes."]}}